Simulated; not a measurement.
{"formula": "KSb", "space_group": "P2_1/c", "property": "relaxed structure and ground state", "method": {"name": "LAK", "program": "VASP 6.6.1", "in_general": "The crystal is relaxed with density functional theory in VASP, a plane-wave PAW code, using LAK, a meta-GGA functional, with spin. DFT starts from a learned potential's guess (PET-MAD or PET-OMat) where that lies near the starting structure, and from the starting structure too where the guess goes far. A few collinear magnetic orders are tried wherever a moment survives, and the relaxation keeps the starting symmetry unless such an order lowers it. All this is at 0 K, for perfectly ordered crystals, without zero-point energy, spin–orbit coupling, a Hubbard U or long-range dispersion forces. VASP gives the energies, forces and stresses, and our own optimiser moves the atoms and the cell, with the stress corrected for the finite cutoff."}, "structure": {"cell": {"a": 7.341, "b": 7.032, "c": 13.629, "beta": 115.79}, "sites": [["K", "4e", 0.2198, 0.1049, 0.331], ["K", "4e", 0.2392, 0.6634, 0.5329], ["Sb", "4e", 0.3165, 0.1612, 0.6224], ["Sb", "4e", 0.3232, 0.6059, 0.2881]], "relaxed_in": "LAK", "starting_structure": "a measured one from the Crystallography Open Database", "before_relaxation": {"space_group": "P2_1/c", "cell": {"a": 7.156, "b": 6.917, "c": 13.355, "beta": 115.17}, "sites": [["K", "4e", 0.2189, 0.101, 0.3318], ["K", "4e", 0.2395, 0.6668, 0.5317], ["Sb", "4e", 0.3191, 0.1662, 0.6231], ["Sb", "4e", 0.3222, 0.6009, 0.2865]]}}, "values": {"volume_Å3_per_atom": 39.59, "density_g_per_cm3": 3.37, "formation_energy_eV_per_atom": -0.555, "band_gap_eV": 0.93, "least_direct_gap_eV": 0.95, "magnetic_order": "none"}, "measured": ["Measured at an unlisted temperature: a = 7.156 Å, b = 6.917 Å, c = 13.355 Å and β = 115.17° (Zeitschrift für Kristallographie 155, 307, 1981; COD 8103558). The relaxed volume is 5.9% larger. In the measured cell, the relaxed fractional coordinates put every atom within 0.04 Å of its measured place."], "notes_on_the_results": {"notes": ["Relaxed KSb: space group P2_1/c, 16 atoms in the primitive cell, 39.59 Å³ per atom, 3.37 g/cm³", "Neighbours: K1 has 6 Sb at 3.59 to 3.74 Å and 2 K at 3.93 and 4.11 Å [1 more Sb at 4.32 Å]. K2 has 6 Sb at 3.61 to 3.89 Å and 3 K (1 at 3.93, 1 at 3.96 and 1 at 4.11 Å) [1 more Sb at 4.40 Å]. Sb1 has 2 Sb at 2.89 and 2.92 Å (109° apart) and 6 K at 3.61 to 3.89 Å [1 more K at 4.40 Å]. Sb2 has 2 Sb at 2.89 and 2.92 Å (113° apart) and 6 K at 3.59 to 3.70 Å [1 more K at 4.32 Å].", "Formation energy: −0.555 eV per atom, from bcc K (space group Im-3m) and rhombohedral Sb (space group R-3m).", "Magnetism: no moments survive from a start with parallel spins.", "Band gap (LAK): 0.93 eV, indirect, from a point near k = (0.19, 0, 0.19) to a point near k = (0.25, 0, −0.02). At their nearest, the two edges' k-points lie 0.10 Å⁻¹ apart. The least direct gap is 0.95 eV, at a point near k = (0.24, 0, 0.02). Here k is in the reciprocal axes of the conventional cell."]}, "run_times": {"this_calculation": ["VASP, LAK single point (16 atoms, 12 k-points, spin-polarised, light settings): 11 min on 4 vCPUs (AMD EPYC).", "The learned potential PET-OMat, finite-difference Hessian to precondition DFT's relaxation, 2 runs (16 atoms): 11 to 14 s each on 4 vCPUs (AMD EPYC).", "VASP, LAK relaxation, 2 runs (16 atoms): 9.1 min (36 k-points, 3 steps) and 31 min (12 k-points, 11 steps) on 16 vCPUs (AMD EPYC).", "VASP, LAK single point with band energies (16 atoms, 18 k-points, bands at 128 k-points): 33 min on 16 vCPUs (AMD EPYC).", "Together these used 20 vCPU-hours."]}}